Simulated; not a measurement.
{"formula": "Sc2ZnIn5", "space_group": "Amm2", "property": "optical response and colour of a metal", "method": {"name": "r²SCAN", "program": "dft", "known_error": "In our tests on 21 metals, its reflectance near 633 nm missed the measured one by 4 percentage points in the median, but by 19 to 28 in copper, TiN and AuAl₂, and in an earlier test by 38 in VN."}, "notes": ["The spectrum is that of independent particles, without local fields or spin–orbit coupling. The free electrons' damping isn't calculated, but taken as 0.1 eV. The transitions between bands are smeared by 0.1 eV, and their lifetimes, which would smooth peaks and dips, are left out.", "A reflectance is a flat surface's at normal incidence, and the colour is that of its mirror reflection in daylight. They and ε are means over polarisations. The film is free-standing and has that mean ε, and the sunlight is AM1.5G. The sphere is far smaller than the wavelength, and a value for a range is a mean over photon energy. The dip is the lowest clear local minimum from 390 to 750 nm, and its place is only rough.", "The lowest plasmon is taken as the first energy at which ε₁ rises through zero with an ε₂ under 2, or under 5 if that zero is sharp. The strongest peak of energy loss can lie far higher. Over 8 eV ε₁ often grazes zero, so the plasmon can be many eV wide, and another zero could have counted. Its energy hasn't been tested against measurement."], "structure": {"cell": {"a": 5.121, "b": 6.315, "c": 10.724}, "sites": [["Sc", "2a", 0, 0, 0], ["Sc", "2b", 0.5, 0, 0.3309], ["Zn", "2a", 0, 0, 0.4964], ["In", "2b", 0.5, 0, 0.832], ["In", "4d", 0, 0.2477, 0.7479], ["In", "4e", 0.5, 0.2398, 0.5789]], "relaxed_in": "r²SCAN", "starting_structure": "a calculated one from the Open Quantum Materials Database"}, "values": {"unscreened_plasma_energy_of_free_electrons_eV": 4.51, "least_unscreened_plasma_energy_over_polarisations_eV": 4.45, "polarisation_of_plasmon_and_onset": "none, as they are those of the mean ε", "lowest_plasmon_eV": 12.28, "interband_onset_eV": null, "reflectance_percent": {"450 nm": 58, "550 nm": 66, "633 nm": 67, "650 nm": 68}, "permittivity_at_633_nm": {"ε1": -12, "ε2": 29}, "dip_in_reflectance": {"wavelength_nm": 410, "reflectance_percent": 57}, "interband_ε2": {"0.5 eV": 49, "0.75 eV": 57, "1 eV": 65, "1.25 eV": 53, "1.5 eV": 40, "2 eV": 28, "3 eV": 17, "5 eV": 5.9}, "plasmonic_quality_−ε1/ε2_at_633_nm": 0.42, "colour_CIELAB": {"L*": 85, "a*": 0, "b*": 6, "C*": 6}, "sunlight_absorbed_by_an_opaque_piece_percent": 33, "daylight_through_a_10_nm_film_percent": 18, "width_of_hyperbolic_range_eV": 0.0, "absorption_of_a_small_sphere_in_water_um2_per_um3": {"400 to 700 nm": 13, "700 to 1350 nm": 3.1}, "mean_interband_ε2_from_800_to_2500_nm": 54}, "ground_state": {"method": "r²SCAN", "program": "dft", "energy_above_hull_meV_per_atom": 78, "magnetic_order": "none"}, "notes_on_the_results": {"notes": ["The free electrons' plasma energy is 4.51 eV (4.5 along a, 4.4 along b and 4.6 along c). The mean ε₁ first rises through zero at 0.63 eV, but with an ε₂ of 57 that is too damped to count as a plasmon. The lowest zero that is sharp, or has little loss, is the plasmon at 12.28 eV.", "Up to 8 eV, the mean ε₂ of the transitions between bands has a local peak of 65 at 1.0 eV. It is already over 1 at 0.3 eV, the lowest energy that is looked at, so no onset is given. A clear window, in which it stays under 1 just above the plasmon, is looked for only where the plasmon lies under 5 eV.", "At 633 nm, depending on the polarisation, it reflects 72% along a, 65% along b and 66% along c, a contrast of 7 points.", "The absorption of a small sphere of it in water has no strong, clear peak between 0.5 and 5 eV, but rises to 50 μm² per μm³ by 5 eV. The sphere's plasmon needs ε₁ near −3.5 and a small ε₂.", "From 0.53 eV to 0.80 eV, ε₁ is negative for one polarisation and positive for another, and that is the widest of several such stretches. But to count as hyperbolic it has to be larger in size than ε₂ in both, and no such range is 0.05 eV wide. Within that stretch it comes nearest at 0.61 eV, where ε is 19 + 54i along a, −12 + 58i along b and −19 + 57i along c."]}, "run_times": {"this_property": ["r²SCAN single point with independent-particle optics (8 atoms, 360 k-points, 180-point k-mesh for the optics, 111 bands, k·p interpolation between the k-points): 1.9 min on 4 vCPUs (AMD EPYC)."]}}